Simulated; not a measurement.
{"formula": "Ti3FeAl3Si2", "space_group": "P-62m", "property": "magnetic moments under pressure", "method": {"name": "r²SCAN, from cells of slightly less and more volume with the shape and atoms relaxed, at 0 K", "program": "dft", "known_error": "In our tests of r²SCAN on three strongly magnetic metals, the net moment's fall with pressure was within 12% of the measured one in two of them, but three times too small in YFe₂, and in 29 crystals whose d ln m/d ln V was 1 or more, another meta-GGA found no magnetic order in half, and typically differed by a factor of two in the rest."}, "notes": ["The remaining notes are on the crystal's structure and ground state.", "r²SCAN puts the magnetic metals Cr, Fe and Co too low in energy beside many of their compounds, so one that has been made can seem unstable, most of all where that element is among its competing phases.", "r²SCAN can give a metal moments that are too large, or that the real one lacks, and can choose the wrong order."], "structure": {"cell": {"a": 6.407, "c": 3.725}, "sites": [["Ti", "3f", 0.3956, 0, 0], ["Fe", "1a", 0, 0, 0], ["Al", "3g", 0.7562, 0, 0.5], ["Si", "2d", "1/3", "2/3", 0.5]], "relaxed_in": "r²SCAN", "starting_structure": "a calculated one from the Alexandria database"}, "values": {"log_moment_slope_with_log_volume": 6.03, "hydrostatic_bulk_modulus_GPa": 131}, "ground_state": {"method": "r²SCAN", "program": "dft", "energy_above_hull_meV_per_atom": 105, "magnetic_order": "antiferromagnetic"}, "notes_on_the_results": {"notes": ["With 2% less and more volume (steps of 0.02 in ln V), and the shape and atoms relaxed, in the same magnetic order, the pressure changes by +2.73 and −2.51 GPa, which is a bulk modulus of 131 GPa. Each 1% of volume changes a by 0.32% and c by 0.36%.", "The integral of the spin density's size, which is 0.28 μB per atom, changes by −12.55% when squeezed and by +11.59% when stretched, so d ln m/d ln V is 6.03.", "The remaining notes are on the crystal's structure and ground state.", "Against the structure on which the magnetic orders were first compared, the lowest one's relaxation shifts atoms by up to 0.05 Å."]}, "run_times": {"this_property": ["r²SCAN relaxation in a fixed cell, 5 runs (18 atoms, 448 k-points, spin-polarised): from 31 s (3 steps) to 75 s (4 steps) on 16 vCPUs (Intel Xeon), summing to 3.8 min."]}}